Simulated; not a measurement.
{"formula": "N2BrCl", "space_group": "C2/c", "property": "orbital make-up of the electronic states", "method": {"name": "r²SCAN+rVV10, with Löwdin's projections of the states", "program": "our DFT code", "known_error": "In our tests on 61 crystals, our DFT code and VASP agreed within 0.05 eV on a centre and 1 point on a share nine times in ten, but another choice of orbitals often changes a share by 10 to 60% of itself, and typically moves a centre by 0.1 eV, or by 0.3 for an early metal's d and 0.7 for a metal's p."}, "notes": ["Our DFT code projects the states on free atoms' orbitals, made orthogonal by Löwdin's method, and our own script averages over energy, so counts and shares are approximate.", "A shell's centre is the mean energy of the middle 80% of its filled states, over all its element's atoms, and its marks are the means around their 10% and 90% points. Its count includes its share of the bonds, so a formally empty shell has one too.", "What a shell has below the lowest energy that is counted, as in the 2s bands of N, O and F, is left out, so its count can be short.", "Energies are from the valence-band top, and states are counted down to −12 eV. A shell may have gaps between its marks, so its centre is a mean and needn't be a level. Weight in a distant band can pull a mark far out, and the centre too.", "The shares of the highest filled and the lowest empty state are means over any states that are degenerate with them. Those within 0.3 eV can differ, since a flatter band nearby can outweigh that state.", "The rest of the states lies in shells that aren't named, such as most elements' outer s, or in no orbital, as between the atoms.", "These states are calculated without spin–orbit coupling, which would split Br 4p.", "The remaining notes are on the crystal's structure and ground state.", "The gap of a halide in r²SCAN+rVV10 is typically 25 to 35% too narrow, by our tests."], "values": {"filled_shells": {"N 2p": {"electrons_per_atom": 3.0, "centre_eV": -5.05, "lower_mark_eV": -6.9, "upper_mark_eV": -3.8}, "Br 4p": {"electrons_per_atom": 4.8, "centre_eV": -1.91, "lower_mark_eV": -5.3, "upper_mark_eV": -0.5}, "Cl 3p": {"electrons_per_atom": 5.0, "centre_eV": -2.83, "lower_mark_eV": -5.4, "upper_mark_eV": -0.8}}, "shares_within_0.3_eV_of_the_valence_band_top_percent": {"Br 4p": 70, "Cl 3p": 30}, "shares_within_0.3_eV_of_the_conduction_band_bottom_percent": {"Br 4p": 53, "Cl 3p": 40, "N 2p": 1, "the rest": 6}, "shares_of_the_highest_filled_state_percent": {"Br 4p": 74, "Cl 3p": 26}, "shares_of_the_lowest_empty_state_percent": {"Br 4p": 53, "Cl 3p": 39, "N 2p": 2, "the rest": 6}}, "structure": {"cell": {"a": 3.885, "b": 15.93, "c": 6.636, "beta": 95.38}, "sites": [["N", "8f", 0.1068, 0.0465, 0.8099], ["Br", "4c", 0.25, 0.25, 0], ["Cl", "4e", 0, 0.6539, 0.25]], "relaxed_in": "r²SCAN+rVV10", "starting_structure": "a calculated one from the Alexandria database"}, "ground_state": {"method": "r²SCAN+rVV10", "program": "our DFT code", "energy_above_hull_meV_per_atom": 18, "magnetic_order": "none"}, "run_times": {"this_property": ["Our DFT code, r²SCAN+rVV10 single point with density of states (8 atoms, 196 k-points, 2,025-point k-mesh for the density of states): 30 s on 16 vCPUs (Intel Xeon)."]}}